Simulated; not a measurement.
{"formula": "Sr2BiScO6", "space_group": "P2_1/c", "property": "point defect", "of": {"defect": "Bi vacancy"}, "method": {"name": "DD-RSH-CAM supercell at one k-point, with the atoms held where r²SCAN left them after a search in PBEsol, and corrected for its size, with a higher spin's energy counted from its closed shell's by a second code", "program": "VASP 6.6.1, with our DFT code for the band gap and the permittivities, our DFT code for the energy of a higher spin against its closed shell, and pydefect 0.10.1 for the correction", "known_error": "This sort of defect wasn't checked systematically, but donors' levels deeper than 0.1 eV were 0.4 eV from measured ones on average, and anion vacancies' 0.2 eV. None of those checks against measurement had a state whose energy was counted from its closed shell's by a second code, as one is here."}, "notes": ["Charges from +3 to −5 were calculated, in a supercell of 80 atoms whose images lie 11.6 Å apart. There, at one mean-value k-point, away from Γ, VASP relaxed 83 defect structures with PBEsol, and then, with r²SCAN, the best at each charge that the defect held. A relaxation stops, often at its first step in the second functional, once it is predicted to gain under 4 meV more in the first or 8 meV in the second, and that gain is counted. One that runs out of steps may have up to 50 meV left. The size correction (after Kumagai and Oba) uses a static permittivity of 19 to 22 by axis.", "In our tests on nine oxides of Zn, Cd or main-group metals, DD-RSH-CAM's gap was always wider than the measured one, by 0.7 eV on average. So this gap may be too wide, and levels may lie nearer one edge or both than is given.", "The remaining notes are on the crystal's structure and ground state.", "The gap in r²SCAN is typically 20 to 30% too narrow, by our tests."], "caution": "Some of these results are doubtful; see the notes after them.", "structure": {"cell": {"a": 5.785, "b": 5.827, "c": 10.029, "beta": 125.2}, "sites": [["Sr", "4e", 0.2574, 0.0331, 0.7502], ["Bi", "2a", 0, 0, 0], ["Sc", "2d", 0.5, 0, 0.5], ["O", "4e", 0.1755, 0.0186, 0.2499], ["O", "4e", 0.252, 0.714, 0.0393], ["O", "4e", 0.3254, 0.2139, 0.0393]], "relaxed_in": "r²SCAN", "starting_structure": "a calculated one from the Alexandria database"}, "values": {"host_band_gap_eV": 5.01, "stable_charges": null, "transition_levels": [{"charges": "+3/+2", "above_valence_band_eV": 2.13, "below_conduction_band_eV": 2.88}, {"charges": "+2/-1", "above_valence_band_eV": null, "below_conduction_band_eV": null}, {"charges": "-1/-5", "above_valence_band_eV": 3.28, "below_conduction_band_eV": 1.72}]}, "ground_state": {"method": "r²SCAN", "program": "our DFT code", "energy_above_hull_meV_per_atom": 0, "magnetic_order": "none"}, "notes_on_the_results": {"notes": ["VASP then ran DD-RSH-CAM on ten of the defect's structures and on the perfect cell, with the atoms held. Those are the states that were stable in r²SCAN or might become so, and the hybrid hasn't tested any other charge. The valence-band top is the perfect cell's highest level, moved by r²SCAN's step from its k-point to the true top, and the gap of 5.0 eV is DD-RSH-CAM's by our DFT code. These values leave out spin–orbit coupling, which widens the ground state's gap by 0.03 eV. DD-RSH-CAM's share of exact exchange falls from 100% at short range to 23% at long range, which is the inverse of the crystal's electronic permittivity, and is half way between at 0.3 Å.", "The study in r²SCAN has these doubts. The closed shell at a charge of +1 came out unstable beside a stable open one, from whose structure it wasn't started. So a lower form or spin of it may have been missed, and its energy and levels aren't settled. That charge may be the lowest in mid-gap, so the energy there isn't settled. With the Fermi level at the conduction-band bottom, Sc on Bi's site and a distant vacancy of Sc together may cost less, so there this vacancy may turn into such a pair. The hybrid ran only on its structures, so a level beside a charge of +1 isn't settled here either.", "As the Fermi level rises through the gap, the defect's charge seems to go from +3 to +2, then −1, then −5. (+3/+2) lies 2.13 eV above the valence-band top and 2.88 eV below the conduction-band bottom. (+2/−1) isn't settled, and came out 2.76 eV above the valence-band top and 2.24 eV below the conduction-band bottom. It takes more than one electron at once (negative U), and there the charge +1 lies 0.43 eV higher and 0 lies 0.39 eV higher. (−1/−5) lies 3.28 eV above the valence-band top and 1.72 eV below the conduction-band bottom. It takes more than one electron at once, but a charge between may be stable, so a negative U isn't shown.", "At a charge of −5, its 6 nearest O (at first 2.10 Å away) move about 0.2 Å outwards. At a charge of −1, one O atom nearby moves 1.8 Å, and then has 2 O at 1.46 Å. At a charge of +2, with one unpaired electron and 66% of the atoms' spin on one O, one O atom nearby moves 1.6 Å, and then has 2 O at 1.41 to 1.47 Å, while one other O atom moves 1.4 Å, and 5 atoms have between them formed 3 O–O bonds of 1.41 to 1.47 Å. At a charge of +3, with two unpaired electrons and 88% of the atoms' spin on four O, one O atom nearby moves 1.6 Å, and then has 2 O at 1.38 to 1.43 Å, while one other O atom moves 1.5 Å, and 5 atoms have between them formed 3 O–O bonds of 1.34 to 1.43 Å.", "Where a closed shell's last filled and first empty orbitals lay close in energy and were at least partly localised, our DFT code relaxed it in r²SCAN both without spin and as a triplet. For the charge of +3, where they lay 0.44 eV apart, the triplet was then relaxed in VASP too, and there it lies 0.36 eV lower than the closed shell, and so takes its place. Our DFT code then ran DD-RSH-CAM on both spins, each held at its own structure in r²SCAN. The higher spin's energy is VASP's for the closed shell plus our DFT code's difference, and its atoms' spins are our DFT code's, by Hirshfeld's partition. In DD-RSH-CAM the triplet at +3 is 1.31 eV lower than the closed shell, and takes its place. No state with opposed spins and no net moment was sought.", "At a charge of +2, DD-RSH-CAM leaves a force of 3.1 eV/Å, net of any in the perfect cell, on an atom, so that state might gain up to some tenths of an eV by relaxing.", "At a charge of +3 at least one starting structure didn't settle, or rearranged the whole cell, and is left out. At a charge of −3 or above, the vacancy's holes can bond the anions around it in many ways. So further starting structures brought those anions together, or moved one towards the empty site. The most promising new structures, if any, were also relaxed in r²SCAN, and count where it finds them clearly lower. A still lower one isn't ruled out. At a charge of −5 the correction for the cell's size is 3.8 eV. It takes the charge as a point, and hasn't been tested here at so high a charge, so what rests on that state is less sure than usual.", "Each charge's spin was chosen at a k-point that splits degenerate levels, and in PBEsol unless another came close there or a triplet was run as above, so a higher one may be the true one. Only the nearest neighbours are listed, so longer bonds may be left out.", "Separate calculations, on this crystal or similar ones, suggest that, at a charge of −2, −3, −4 or −5, the vacancy may have a lower structure than this search found, in which an atom of another element has left its own site for the empty one. So the values that this is estimated to change most aren't given, and others may be off by some tenths of an eV. The other values and notes are for the structures that were found, which may persist behind a barrier that wasn't calculated."]}, "run_times": {"this_property": ["Our DFT code, r²SCAN DFPT permittivity and Born charges with their ground state (20 atoms, 60 k-points, further k-points of its own for the field's response): 74 s on 4 vCPUs (Intel Xeon 6975P-C).", "Our DFT code, RPA@r²SCAN dielectric matrix at one q-point with its ground state (20 atoms, 2 k-points, 1,152 empty bands, 150 eV screening cutoff): 25 s on 16 vCPUs (AMD EPYC).", "Our DFT code, DD-RSH-CAM single point (20 atoms, 36 k-points): 59 s on 16 vCPUs (AMD EPYC).", "Our DFT code, DD-RSH-CAM's screened stand-in single point with band energies (20 atoms, 36 k-points, bands at 5 k-points): 2.9 min on 16 vCPUs (AMD EPYC).", "Our DFT code, r²SCAN single point (20 atoms, 36 k-points): 10 s on 4 vCPUs (AMD EPYC).", "Our DFT code, HSE06 single point with band energies (20 atoms, 36 k-points, bands at 5 k-points): 2.4 min on 16 vCPUs (AMD EPYC).", "Our DFT code, r²SCAN single point with band energies (20 atoms, 64 k-points, bands at 4 k-points): 16 s on 4 vCPUs (AMD EPYC).", "Our DFT code, r²SCAN DFPT Γ-point phonons, permittivity and Born charges with their ground state (20 atoms, 60 k-points, further k-points of its own for the field's response): 54 s on 16 vCPUs (AMD EPYC).", "pydefect, finite-size charge corrections, 113 runs: 2 to 5 s each on 4 vCPUs, summing to 4.9 min.", "Our DFT code, r²SCAN relaxation of a supercell's atoms, to compare its spins, 2 runs (79 atoms, 1 k-point): 1.7 min (3 steps) and 26 min (spin-polarised, 7 steps) on 4 vCPUs (Intel Xeon).", "Our DFT code, DD-RSH-CAM single point of a supercell, to compare its spins, 2 runs (79 atoms, 1 k-point): 8.2 min and 39 min (spin-polarised) on 4 vCPUs (Intel Xeon).", "Its runs, timed or not, include those on the perfect crystal, and the semilocal search for the defect's structures."]}}